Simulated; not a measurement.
{"series": "Core levels after adsorption of Zr(NMe2)4 on bare oxides", "what_changes": "the oxide", "about": "These values are gathered from the members' own records, and the series may have further members that aren't given here. A pair of members is compared in the methods that have both. The methods disagree on it if two put it in opposite orders, each by more than any stated margin, and it's otherwise too close to tell if one is within that margin. Signs are counted likewise. A percentage is null where the mean size is within the margin. Agreement between methods doesn't show that they're right.", "quantities": [{"quantity": "Zr 3d5/2 binding energy from the clean face's vacuum level, in eV", "methods_and_checks": ["Plane-wave PAW DFT in VASP 6.6.1, as the difference of total energies with and without a core hole, corrected on a surface for the hole's periodic images. Each functional takes the same structure, which r²SCAN+rVV10 in our DFT code relaxed, mostly from a learned potential's proposal. Each element's binding energies are tied to one measured line, so the functionals' agreement on their size shows little, and it's their changes between members that test them. The runs have a frozen core, and on our test molecules r²SCAN's 2p shifts of Al, Si, P and S were on average 6 to 7% larger than all-electron PySCF's, by up to 0.6 eV, and some metals' were off by as large a share or more. A small shift whose initial- and final-state parts nearly cancel can be off by a larger one. A member with unlike atoms of an element gives the sort that its note names. Unless the quantity names an element, that atom can be of another element from one member to the next, as the one that binds comes first. Outside metals each face has its own zero, its vacuum level, so a change of binding energy between faces includes that of their potentials, and spectra wouldn't show it as it stands. Members can differ in their site and coverage, and their own records have the known errors."], "members": [{"member": "bare MgO(100)", "note": "3d5/2 of Zr in Zr(NMe2)4, bonded to 4 N, and to O of the surface; its sort is unchecked against measurements", "r²SCAN": 185.1, "HSE06": 185.09, "PBEsol": 184.78}, {"member": "bare α-Al₂O₃(0001)", "note": "3d5/2 of Zr in Zr(NMe2)4, bonded to 4 N, and to 3 O of the surface; its sort is unchecked against measurements", "r²SCAN": 186.98, "HSE06": 187.03, "PBEsol": 186.62}, {"member": "bare monoclinic ZrO₂(-111)", "note": "3d5/2 of Zr in Zr(NMe2)4, bonded to 4 N, and to 2 O of the surface; its sort is unchecked against measurements", "r²SCAN": 185.65, "HSE06": 185.63, "PBEsol": 185.35}, {"member": "bare monoclinic HfO₂(-111)", "note": "3d5/2 of Zr in Zr(NMe2)4, bonded to 4 N, and to 2 O of the surface; its sort is unchecked against measurements", "r²SCAN": 185.79, "HSE06": 185.77, "PBEsol": 185.49}], "agreement": {"margin": 0.1, "all methods": {"on_each_member's_sign": {"agree": 4, "disagree": 0}, "on_each_pair's_order": {"agree": 6, "disagree": 0}}, "HSE06 against r²SCAN": {"on_each_member's_sign": {"agree": 4, "disagree": 0}, "on_each_pair's_order": {"agree": 6, "disagree": 0}, "mean_difference": 0.0, "mean_absolute_difference_as_percent_of_the_mean_size": 0.0, "mean_absolute_difference_in_changes_between_members_as_percent_of_their_mean_size": 3.8}, "PBEsol against r²SCAN": {"on_each_member's_sign": {"agree": 4, "disagree": 0}, "on_each_pair's_order": {"agree": 6, "disagree": 0}, "mean_difference": -0.32, "mean_absolute_difference_as_percent_of_the_mean_size": 0.2, "mean_absolute_difference_in_changes_between_members_as_percent_of_their_mean_size": 3.5}}}, {"quantity": "shift from free Zr(NMe2)4's Zr bonded to 4 N, in eV", "methods_and_checks": ["Plane-wave PAW DFT in VASP 6.6.1, as the difference of total energies with and without a core hole, corrected on a surface for the hole's periodic images. Each functional takes the same structure, which r²SCAN+rVV10 in our DFT code relaxed, mostly from a learned potential's proposal. Each element's binding energies are tied to one measured line, so the functionals' agreement on their size shows little, and it's their changes between members that test them. The runs have a frozen core, and on our test molecules r²SCAN's 2p shifts of Al, Si, P and S were on average 6 to 7% larger than all-electron PySCF's, by up to 0.6 eV, and some metals' were off by as large a share or more. A small shift whose initial- and final-state parts nearly cancel can be off by a larger one. A member with unlike atoms of an element gives the sort that its note names. Unless the quantity names an element, that atom can be of another element from one member to the next, as the one that binds comes first. Outside metals each face has its own zero, its vacuum level, so a change of binding energy between faces includes that of their potentials, and spectra wouldn't show it as it stands. Members can differ in their site and coverage, and their own records have the known errors."], "members": [{"member": "bare MgO(100)", "note": "3d5/2 of Zr in Zr(NMe2)4, bonded to 4 N, and to O of the surface; counted from free Zr(NMe2)4's Zr bonded to 4 N; its sort is unchecked against measurements", "r²SCAN": -0.12, "HSE06": -0.13, "PBEsol": -0.15}, {"member": "bare α-Al₂O₃(0001)", "note": "3d5/2 of Zr in Zr(NMe2)4, bonded to 4 N, and to 3 O of the surface; counted from free Zr(NMe2)4's Zr bonded to 4 N; its sort is unchecked against measurements", "r²SCAN": 1.76, "HSE06": 1.81, "PBEsol": 1.69}, {"member": "bare monoclinic ZrO₂(-111)", "note": "3d5/2 of Zr in Zr(NMe2)4, bonded to 4 N, and to 2 O of the surface; counted from free Zr(NMe2)4's Zr bonded to 4 N; its sort is unchecked against measurements", "r²SCAN": 0.43, "HSE06": 0.4, "PBEsol": 0.42}, {"member": "bare monoclinic HfO₂(-111)", "note": "3d5/2 of Zr in Zr(NMe2)4, bonded to 4 N, and to 2 O of the surface; counted from free Zr(NMe2)4's Zr bonded to 4 N; its sort is unchecked against measurements", "r²SCAN": 0.57, "HSE06": 0.55, "PBEsol": 0.56}], "agreement": {"margin": 0.1, "all methods": {"on_each_member's_sign": {"agree": 4, "disagree": 0}, "on_each_pair's_order": {"agree": 6, "disagree": 0}}, "HSE06 against r²SCAN": {"on_each_member's_sign": {"agree": 4, "disagree": 0}, "on_each_pair's_order": {"agree": 6, "disagree": 0}, "mean_difference": -0.0025, "mean_absolute_difference_as_percent_of_the_mean_size": 3.8, "mean_absolute_difference_in_changes_between_members_as_percent_of_their_mean_size": 4.3}, "PBEsol against r²SCAN": {"on_each_member's_sign": {"agree": 4, "disagree": 0}, "on_each_pair's_order": {"agree": 6, "disagree": 0}, "mean_difference": -0.03, "mean_absolute_difference_as_percent_of_the_mean_size": 4.2, "mean_absolute_difference_in_changes_between_members_as_percent_of_their_mean_size": 3.5}}}, {"quantity": "N 1s binding energy from the clean face's vacuum level, in eV", "methods_and_checks": ["Plane-wave PAW DFT in VASP 6.6.1, as the difference of total energies with and without a core hole, corrected on a surface for the hole's periodic images. Each functional takes the same structure, which r²SCAN+rVV10 in our DFT code relaxed, mostly from a learned potential's proposal. Each element's binding energies are tied to one measured line, so the functionals' agreement on their size shows little, and it's their changes between members that test them. The runs have a frozen core, and on our test molecules r²SCAN's 2p shifts of Al, Si, P and S were on average 6 to 7% larger than all-electron PySCF's, by up to 0.6 eV, and some metals' were off by as large a share or more. A small shift whose initial- and final-state parts nearly cancel can be off by a larger one. A member with unlike atoms of an element gives the sort that its note names. Unless the quantity names an element, that atom can be of another element from one member to the next, as the one that binds comes first. Outside metals each face has its own zero, its vacuum level, so a change of binding energy between faces includes that of their potentials, and spectra wouldn't show it as it stands. Members can differ in their site and coverage, and their own records have the known errors."], "members": [{"member": "bare MgO(100)", "note": "1s of N in Zr(NMe2)4, bonded to 2 C and Zr, and to Mg of the surface; the mean of 2 at 402.33 and 1 at 402.70 in r²SCAN; its sort is unchecked against measurements", "r²SCAN": 402.46, "HSE06": 402.48, "PBEsol": 402.61}, {"member": "bare α-Al₂O₃(0001)", "note": "1s of N in Zr(NMe2)4, bonded to 2 C and Zr, and to Al of the surface; its sort is unchecked against measurements", "r²SCAN": 403.64, "HSE06": 403.72, "PBEsol": 403.81}, {"member": "bare monoclinic ZrO₂(-111)", "note": "1s of N in Zr(NMe2)4, bonded to 2 C and Zr, and to Zr of the surface; its sort is unchecked against measurements", "r²SCAN": 402.62, "HSE06": 402.71, "PBEsol": 402.8}, {"member": "bare monoclinic HfO₂(-111)", "note": "1s of N in Zr(NMe2)4, bonded to 2 C and Zr, and to Hf of the surface; its sort is unchecked against measurements", "r²SCAN": 402.82, "HSE06": 402.89, "PBEsol": 402.99}], "agreement": {"margin": 0.1, "all methods": {"on_each_member's_sign": {"agree": 4, "disagree": 0}, "on_each_pair's_order": {"agree": 6, "disagree": 0}}, "HSE06 against r²SCAN": {"on_each_member's_sign": {"agree": 4, "disagree": 0}, "on_each_pair's_order": {"agree": 6, "disagree": 0}, "mean_difference": 0.065, "mean_absolute_difference_as_percent_of_the_mean_size": 0.0, "mean_absolute_difference_in_changes_between_members_as_percent_of_their_mean_size": 5.9}, "PBEsol against r²SCAN": {"on_each_member's_sign": {"agree": 4, "disagree": 0}, "on_each_pair's_order": {"agree": 6, "disagree": 0}, "mean_difference": 0.168, "mean_absolute_difference_as_percent_of_the_mean_size": 0.0, "mean_absolute_difference_in_changes_between_members_as_percent_of_their_mean_size": 2.4}}}, {"quantity": "shift from free Zr(NMe2)4's N bonded to 2 C and Zr, in eV", "methods_and_checks": ["Plane-wave PAW DFT in VASP 6.6.1, as the difference of total energies with and without a core hole, corrected on a surface for the hole's periodic images. Each functional takes the same structure, which r²SCAN+rVV10 in our DFT code relaxed, mostly from a learned potential's proposal. Each element's binding energies are tied to one measured line, so the functionals' agreement on their size shows little, and it's their changes between members that test them. The runs have a frozen core, and on our test molecules r²SCAN's 2p shifts of Al, Si, P and S were on average 6 to 7% larger than all-electron PySCF's, by up to 0.6 eV, and some metals' were off by as large a share or more. A small shift whose initial- and final-state parts nearly cancel can be off by a larger one. A member with unlike atoms of an element gives the sort that its note names. Unless the quantity names an element, that atom can be of another element from one member to the next, as the one that binds comes first. Outside metals each face has its own zero, its vacuum level, so a change of binding energy between faces includes that of their potentials, and spectra wouldn't show it as it stands. Members can differ in their site and coverage, and their own records have the known errors."], "members": [{"member": "bare MgO(100)", "note": "1s of N in Zr(NMe2)4, bonded to 2 C and Zr, and to Mg of the surface; the mean of 2 at -0.51 and 1 at -0.14 in r²SCAN; counted from free Zr(NMe2)4's N bonded to 2 C and Zr; its sort is unchecked against measurements", "r²SCAN": -0.39, "HSE06": -0.39, "PBEsol": -0.41}, {"member": "bare α-Al₂O₃(0001)", "note": "1s of N in Zr(NMe2)4, bonded to 2 C and Zr, and to Al of the surface; counted from free Zr(NMe2)4's N bonded to 2 C and Zr; its sort is unchecked against measurements", "r²SCAN": 0.79, "HSE06": 0.85, "PBEsol": 0.8}, {"member": "bare monoclinic ZrO₂(-111)", "note": "1s of N in Zr(NMe2)4, bonded to 2 C and Zr, and to Zr of the surface; counted from free Zr(NMe2)4's N bonded to 2 C and Zr; its sort is unchecked against measurements", "r²SCAN": -0.22, "HSE06": -0.17, "PBEsol": -0.21}, {"member": "bare monoclinic HfO₂(-111)", "note": "1s of N in Zr(NMe2)4, bonded to 2 C and Zr, and to Hf of the surface; counted from free Zr(NMe2)4's N bonded to 2 C and Zr; its sort is unchecked against measurements", "r²SCAN": -0.03, "HSE06": 0.01, "PBEsol": -0.03}], "agreement": {"margin": 0.1, "all methods": {"on_each_member's_sign": {"agree": 3, "disagree": 0, "too_close_to_tell": 1}, "on_each_pair's_order": {"agree": 6, "disagree": 0}}, "HSE06 against r²SCAN": {"on_each_member's_sign": {"agree": 3, "disagree": 0, "too_close_to_tell": 1}, "on_each_pair's_order": {"agree": 6, "disagree": 0}, "mean_difference": 0.0375, "mean_absolute_difference_as_percent_of_the_mean_size": 10.5, "mean_absolute_difference_in_changes_between_members_as_percent_of_their_mean_size": 5.1}, "PBEsol against r²SCAN": {"on_each_member's_sign": {"agree": 3, "disagree": 0, "too_close_to_tell": 1}, "on_each_pair's_order": {"agree": 6, "disagree": 0}, "mean_difference": 0.0, "mean_absolute_difference_as_percent_of_the_mean_size": 2.8, "mean_absolute_difference_in_changes_between_members_as_percent_of_their_mean_size": 2.7}}}, {"quantity": "C 1s binding energy from the clean face's vacuum level, in eV", "methods_and_checks": ["Plane-wave PAW DFT in VASP 6.6.1, as the difference of total energies with and without a core hole, corrected on a surface for the hole's periodic images. Each functional takes the same structure, which r²SCAN+rVV10 in our DFT code relaxed, mostly from a learned potential's proposal. Each element's binding energies are tied to one measured line, so the functionals' agreement on their size shows little, and it's their changes between members that test them. The runs have a frozen core, and on our test molecules r²SCAN's 2p shifts of Al, Si, P and S were on average 6 to 7% larger than all-electron PySCF's, by up to 0.6 eV, and some metals' were off by as large a share or more. A small shift whose initial- and final-state parts nearly cancel can be off by a larger one. A member with unlike atoms of an element gives the sort that its note names. Unless the quantity names an element, that atom can be of another element from one member to the next, as the one that binds comes first. Outside metals each face has its own zero, its vacuum level, so a change of binding energy between faces includes that of their potentials, and spectra wouldn't show it as it stands. Members can differ in their site and coverage, and their own records have the known errors."], "members": [{"member": "bare MgO(100)", "note": "1s of C in Zr(NMe2)4, bonded to 3 H and N; its sort is unchecked against measurements", "r²SCAN": 290.06, "HSE06": 290.07, "PBEsol": 290.01}, {"member": "bare α-Al₂O₃(0001)", "note": "1s of C in Zr(NMe2)4, bonded to 3 H and N; its sort is unchecked against measurements", "r²SCAN": 290.63, "HSE06": 290.64, "PBEsol": 290.64}, {"member": "bare monoclinic ZrO₂(-111)", "note": "1s of C in Zr(NMe2)4, bonded to 3 H and N; the mean of 7 at 290.47 and 1 at 290.69 in r²SCAN; its sort is unchecked against measurements", "r²SCAN": 290.5, "HSE06": 290.5, "PBEsol": 290.5}, {"member": "bare monoclinic HfO₂(-111)", "note": "1s of C in Zr(NMe2)4, bonded to 3 H and N; the mean of 7 at 290.59 and 1 at 290.86 in r²SCAN; its sort is unchecked against measurements", "r²SCAN": 290.63, "HSE06": 290.63, "PBEsol": 290.62}], "agreement": {"margin": 0.1, "all methods": {"on_each_member's_sign": {"agree": 4, "disagree": 0}, "on_each_pair's_order": {"agree": 5, "disagree": 0, "too_close_to_tell": 1}}, "HSE06 against r²SCAN": {"on_each_member's_sign": {"agree": 4, "disagree": 0}, "on_each_pair's_order": {"agree": 5, "disagree": 0, "too_close_to_tell": 1}, "mean_difference": 0.005, "mean_absolute_difference_as_percent_of_the_mean_size": 0.0, "mean_absolute_difference_in_changes_between_members_as_percent_of_their_mean_size": 2.2}, "PBEsol against r²SCAN": {"on_each_member's_sign": {"agree": 4, "disagree": 0}, "on_each_pair's_order": {"agree": 5, "disagree": 0, "too_close_to_tell": 1}, "mean_difference": -0.0125, "mean_absolute_difference_as_percent_of_the_mean_size": 0.0, "mean_absolute_difference_in_changes_between_members_as_percent_of_their_mean_size": 10.3}}}, {"quantity": "shift from free Zr(NMe2)4's C bonded to 3 H and N, in eV", "methods_and_checks": ["Plane-wave PAW DFT in VASP 6.6.1, as the difference of total energies with and without a core hole, corrected on a surface for the hole's periodic images. Each functional takes the same structure, which r²SCAN+rVV10 in our DFT code relaxed, mostly from a learned potential's proposal. Each element's binding energies are tied to one measured line, so the functionals' agreement on their size shows little, and it's their changes between members that test them. The runs have a frozen core, and on our test molecules r²SCAN's 2p shifts of Al, Si, P and S were on average 6 to 7% larger than all-electron PySCF's, by up to 0.6 eV, and some metals' were off by as large a share or more. A small shift whose initial- and final-state parts nearly cancel can be off by a larger one. A member with unlike atoms of an element gives the sort that its note names. Unless the quantity names an element, that atom can be of another element from one member to the next, as the one that binds comes first. Outside metals each face has its own zero, its vacuum level, so a change of binding energy between faces includes that of their potentials, and spectra wouldn't show it as it stands. Members can differ in their site and coverage, and their own records have the known errors."], "members": [{"member": "bare MgO(100)", "note": "1s of C in Zr(NMe2)4, bonded to 3 H and N; counted from free Zr(NMe2)4's C bonded to 3 H and N (the mean of 8 such atoms, at 290.89 eV in r²SCAN, which lie from 290.81 to 290.98); its sort is unchecked against measurements", "r²SCAN": -0.83, "HSE06": -0.85, "PBEsol": -0.86}, {"member": "bare α-Al₂O₃(0001)", "note": "1s of C in Zr(NMe2)4, bonded to 3 H and N; counted from free Zr(NMe2)4's C bonded to 3 H and N (the mean of 8 such atoms, at 290.89 eV in r²SCAN, which lie from 290.81 to 290.98); its sort is unchecked against measurements", "r²SCAN": -0.26, "HSE06": -0.28, "PBEsol": -0.22}, {"member": "bare monoclinic ZrO₂(-111)", "note": "1s of C in Zr(NMe2)4, bonded to 3 H and N; the mean of 7 at -0.42 and 1 at -0.20 in r²SCAN; counted from free Zr(NMe2)4's C bonded to 3 H and N (the mean of 8 such atoms, at 290.89 eV in r²SCAN, which lie from 290.81 to 290.98); its sort is unchecked against measurements", "r²SCAN": -0.39, "HSE06": -0.42, "PBEsol": -0.36}, {"member": "bare monoclinic HfO₂(-111)", "note": "1s of C in Zr(NMe2)4, bonded to 3 H and N; the mean of 7 at -0.30 and 1 at -0.03 in r²SCAN; counted from free Zr(NMe2)4's C bonded to 3 H and N (the mean of 8 such atoms, at 290.89 eV in r²SCAN, which lie from 290.81 to 290.98); its sort is unchecked against measurements", "r²SCAN": -0.27, "HSE06": -0.29, "PBEsol": -0.25}], "agreement": {"margin": 0.1, "all methods": {"on_each_member's_sign": {"agree": 4, "disagree": 0}, "on_each_pair's_order": {"agree": 5, "disagree": 0, "too_close_to_tell": 1}}, "HSE06 against r²SCAN": {"on_each_member's_sign": {"agree": 4, "disagree": 0}, "on_each_pair's_order": {"agree": 5, "disagree": 0, "too_close_to_tell": 1}, "mean_difference": -0.0225, "mean_absolute_difference_as_percent_of_the_mean_size": 5.1, "mean_absolute_difference_in_changes_between_members_as_percent_of_their_mean_size": 1.6}, "PBEsol against r²SCAN": {"on_each_member's_sign": {"agree": 4, "disagree": 0}, "on_each_pair's_order": {"agree": 5, "disagree": 0, "too_close_to_tell": 1}, "mean_difference": 0.015, "mean_absolute_difference_as_percent_of_the_mean_size": 6.9, "mean_absolute_difference_in_changes_between_members_as_percent_of_their_mean_size": 12.0}}}, {"quantity": "shift from the substrate's own line, of a surface atom that the species has changed, in eV", "methods_and_checks": ["Plane-wave PAW DFT in VASP 6.6.1, as the difference of total energies with and without a core hole, corrected on a surface for the hole's periodic images. Each functional takes the same structure, which r²SCAN+rVV10 in our DFT code relaxed, mostly from a learned potential's proposal. Each element's binding energies are tied to one measured line, so the functionals' agreement on their size shows little, and it's their changes between members that test them. The runs have a frozen core, and on our test molecules r²SCAN's 2p shifts of Al, Si, P and S were on average 6 to 7% larger than all-electron PySCF's, by up to 0.6 eV, and some metals' were off by as large a share or more. A small shift whose initial- and final-state parts nearly cancel can be off by a larger one. A member with unlike atoms of an element gives the sort that its note names. Unless the quantity names an element, that atom can be of another element from one member to the next, as the one that binds comes first. Outside metals each face has its own zero, its vacuum level, so a change of binding energy between faces includes that of their potentials, and spectra wouldn't show it as it stands. Members can differ in their site and coverage, and their own records have the known errors."], "members": [{"member": "bare MgO(100)", "note": "2p3/2 of surface Mg bonded to 5 O, and to N of the species; its sort is unchecked against measurements", "r²SCAN": 0.36, "HSE06": 0.41, "PBEsol": 0.33}, {"member": "bare α-Al₂O₃(0001)", "note": "1s of surface O bonded to 3 Al, and to Zr of the species; its sort is unchecked against measurements", "r²SCAN": 0.34, "HSE06": 0.4, "PBEsol": 0.33}, {"member": "bare monoclinic ZrO₂(-111)", "note": "3d5/2 of surface Zr bonded to 6 O, and to N of the species; its sort is unchecked against measurements", "r²SCAN": -0.27, "HSE06": -0.27, "PBEsol": -0.28}, {"member": "bare monoclinic HfO₂(-111)", "note": "4f7/2 of surface Hf bonded to 6 O, and to N of the species; its sort is unchecked against measurements", "r²SCAN": -0.22, "HSE06": -0.21, "PBEsol": -0.22}], "agreement": {"margin": 0.1, "all methods": {"on_each_member's_sign": {"agree": 4, "disagree": 0}, "on_each_pair's_order": {"agree": 4, "disagree": 0, "too_close_to_tell": 2}}, "HSE06 against r²SCAN": {"on_each_member's_sign": {"agree": 4, "disagree": 0}, "on_each_pair's_order": {"agree": 4, "disagree": 0, "too_close_to_tell": 2}, "mean_difference": 0.03, "mean_absolute_difference_as_percent_of_the_mean_size": 10.1, "mean_absolute_difference_in_changes_between_members_as_percent_of_their_mean_size": 9.0}, "PBEsol against r²SCAN": {"on_each_member's_sign": {"agree": 4, "disagree": 0}, "on_each_pair's_order": {"agree": 4, "disagree": 0, "too_close_to_tell": 2}, "mean_difference": -0.0125, "mean_absolute_difference_as_percent_of_the_mean_size": 4.2, "mean_absolute_difference_in_changes_between_members_as_percent_of_their_mean_size": 3.7}}}]}